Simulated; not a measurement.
{"formula": "Mg5Ag4In4", "space_group": "I4/m", "property": "Bader charges", "method": {"name": "r²SCAN, with Bader's analysis of the density", "program": "our DFT code", "known_error": "In our tests on over 100 crystals, our DFT code's and VASP's mean charges of an element differed by 0.01 e in the median, and by about 0.3 e at most, in perchlorates, where our DFT code's match a calculation with all the electrons."}, "notes": ["A Bader charge is not an oxidation state: in a salt it's usually smaller, and in an alloy it also counts how the atoms share the space.", "Our own script averages the atoms' charges, and gives any maximum of the density on a bond between two like atoms of a non-metal or metalloid to those atoms.", "Electrons between the atoms, as in an electride, count as an atom's unless the density has a maximum there."], "structure": {"cell": {"a": 10.926, "c": 4.645}, "sites": [["Mg", "2a", 0, 0, 0], ["Mg", "8h", 0.313, 0.4141, 0], ["Ag", "8h", 0.0992, 0.2318, 0], ["In", "8h", 0.124, 0.6316, 0]], "relaxed_in": "r²SCAN", "starting_structure": "a calculated one from the Alexandria database"}, "values": {"mean_charges_e": {"Mg": 1.43, "Ag": -1.6, "In": -0.19}, "mean_basin_volumes_Å3": {"Mg": 8.0, "Ag": 31.8, "In": 27.5}}, "ground_state": {"method": "r²SCAN", "program": "our DFT code", "energy_above_hull_meV_per_atom": 83, "magnetic_order": "none"}, "run_times": {"this_property": ["Our DFT code, r²SCAN single point with Bader charges (13 atoms, 375 k-points): 12 s on 16 vCPUs (AMD EPYC)."]}}